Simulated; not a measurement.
{"formula": "Hf3PdAl3Ge2", "space_group": "P-62m", "property": "optical response and colour of a metal", "method": {"name": "r²SCAN", "program": "dft", "known_error": "In our tests on 21 metals, its reflectance near 633 nm missed the measured one by 4 percentage points in the median, but by 19 to 28 in copper, TiN and AuAl₂, and in an earlier test by 38 in VN."}, "notes": ["The spectrum is that of independent particles, without local fields or spin–orbit coupling. The free electrons' damping isn't calculated, but taken as 0.1 eV. The transitions between bands are smeared by 0.1 eV, and their lifetimes, which would smooth peaks and dips, are left out.", "A reflectance is a flat surface's at normal incidence, and the colour is that of its mirror reflection in daylight. They and ε are means over polarisations. The film is free-standing and has that mean ε, and the sunlight is AM1.5G. The sphere is far smaller than the wavelength, and a value for a range is a mean over photon energy. The dip is the lowest clear local minimum from 390 to 750 nm, and its place is only rough.", "The lowest plasmon is taken as the first energy at which ε₁ rises through zero with an ε₂ under 2, or under 5 if that zero is sharp. The strongest peak of energy loss can lie far higher. Over 8 eV ε₁ often grazes zero, so the plasmon can be many eV wide, and another zero could have counted. Its energy hasn't been tested against measurement."], "values": {"unscreened_plasma_energy_of_free_electrons_eV": 2.83, "least_unscreened_plasma_energy_over_polarisations_eV": 2.13, "polarisation_of_plasmon_and_onset": "across c", "lowest_plasmon_eV": 18.09, "interband_onset_eV": null, "reflectance_percent": {"450 nm": 46, "550 nm": 55, "633 nm": 53, "650 nm": 53}, "permittivity_at_633_nm": {"ε1": 6.1, "ε2": 23}, "dip_in_reflectance": {"wavelength_nm": 460, "reflectance_percent": 45}, "interband_ε2": {"0.5 eV": 79, "0.75 eV": 41, "1 eV": 35, "1.25 eV": 29, "1.5 eV": 22, "2 eV": 23, "3 eV": 17, "5 eV": 12}, "colour_CIELAB": {"L*": 78, "a*": -5, "b*": 7, "C*": 9}, "sunlight_absorbed_by_an_opaque_piece_percent": 45, "daylight_through_a_10_nm_film_percent": 19, "width_of_hyperbolic_range_eV": 0.0, "absorption_of_a_small_sphere_in_water_um2_per_um3": {"400 to 700 nm": 12, "700 to 1350 nm": 4.8}, "mean_interband_ε2_from_800_to_2500_nm": 37}, "structure": {"cell": {"a": 6.784, "c": 3.856}, "sites": [["Hf", "3f", 0.406, 0, 0], ["Pd", "1a", 0, 0, 0], ["Al", "3g", 0.7561, 0, 0.5], ["Ge", "2d", "1/3", "2/3", 0.5]], "relaxed_in": "r²SCAN", "starting_structure": "a calculated one from the Alexandria database"}, "ground_state": {"method": "r²SCAN", "program": "dft", "energy_above_hull_meV_per_atom": 95, "magnetic_order": "none"}, "notes_on_the_results": {"notes": ["The free electrons' plasma energy is 2.83 eV (3.1 across c and 2.1 along c). The plasmon is given for light polarised across c, where the crystal conducts best. That polarisation's ε₁ first rises through zero at 0.36 eV, but with an ε₂ of 104 that is too damped to count as a plasmon. The lowest zero that is sharp, or has little loss, is the plasmon at 18.09 eV.", "Up to 8 eV, the mean ε₂ of the transitions between bands has a local peak of 20 at 3.4 eV. For light polarised across c, the ε₂ of the transitions between bands is already over 1 at 0.3 eV, the lowest energy that is looked at, so no onset is given. A clear window, in which it stays under 1 just above the plasmon, is looked for only where the plasmon lies under 5 eV.", "At 633 nm, depending on the polarisation, it reflects 55% across c and 48% along c, a contrast of 7 points.", "Between 0.5 and 5 eV, a small sphere of it in water absorbs with its most prominent peak at 2.60 eV, where its cross-section for each volume is 17 μm² per μm³ and ε is −0.11 + 15i for the polarisation that absorbs most. By 5 eV that cross-section has risen further, to 45. The sphere's plasmon needs ε₁ near −3.5 and a small ε₂.", "From 2.27 eV to 2.60 eV, ε₁ is negative for one polarisation and positive for another, and that is the widest of several such stretches. But to count as hyperbolic it has to be larger in size than ε₂ in both, and no such range is 0.05 eV wide. Within that stretch it comes nearest at 2.44 eV, where ε is −3.0 + 20i across c and 4.0 + 20i along c."]}, "run_times": {"this_property": ["r²SCAN single point with independent-particle optics (9 atoms, 539 k-points, 134 bands, k·p interpolation between the k-points): 71 s on 4 vCPUs (AMD EPYC)."]}}